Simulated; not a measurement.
{"fragment": "RuCl4", "formula": "RuCl4", "covered_by": "C2H5*, 5 in the cell, or 4.9 a nm²", "face": "Ru(0001)", "about": "Part of a network of reactions for the thermal atomic layer deposition of Ru on itself. The slab was cut from the crystal at rev-vdW-DF2's lattice (a = 2.711, c = 4.276 Å), and is 6.4 Å thick, with its lowest 50% of atoms held. In rev-vdW-DF2's tests of this slab with Cl, CO and an adatom, a finer k-mesh than the energies' moved an energy of adsorption by up to 0.01 eV (0.5%), a wider cell (where the site was the same) by 0.01 eV (0.6%), and more held layers by 0.07 eV (3.3%), where the percentages are of those energies' mean size.", "method": "Plane-wave PAW DFT in our DFT code. rev-vdW-DF2 made the structures and vibrations, from starts that learned potentials proposed, and r²SCAN+rVV10, optB88-vdW and RPBE are single points on those structures. optB88-vdW is close kin to rev-vdW-DF2, so their agreement shows little. RPBE has no dispersion, so it binds large fragments too weakly, to the slab and to each other. A star marks what is adsorbed. Energies are electronic, with no zero-point energy unless they say so. PET-MAD ran with D3 dispersion. The slab is Ru64, with its lowest 32 atoms held, in a cell of 1.02 nm² by 25 Å, with a dipole correction. Its k-mesh is 2×2 shifted for structures and 3×3 shifted for energies, which are extrapolated from a Gaussian smearing of 0.2 eV. Each energy had a search for lower electronic states. rev-vdW-DF2's also tested for a magnet, and the other methods have spin only where it found one. In a bond or a structure the slab's atoms are marked (s) and the layer's (l), and z is from the slab's highest atom under the layer alone. Atoms count as bonded within 1.22 times the sum of their covalent radii plus 0.1 Å, and hollows of different stacking aren't told apart. Wavenumbers are with the slab held still, so by the reduced mass the stretch of a bond to one of its atoms is too low, by up to about half where that atom is much the lighter. The layer is held still too, so the stretch of a heavy atom's bond to one of its light atoms can be several times too low. The layer's copies are spectators, and whatever the equation names is added to them. Every structure has that same count, which stay whole on the slab but are arranged anew, and its energy is taken against the layer alone, as its own search arranged it, which needn't be the lowest way. What is added can squeeze the spectators into the rest of a small cell, which can cost more than on a wide face at this coverage. Only a metal atom that is added, bare or in a complex, may bond to spectators, and not if one of its ligands is their like. Any other bond to one counts as another species, and so as another step. Whether such a layer would form, or last at a process's temperature, isn't tested here.", "the_layer_alone_in_rev-vdW-DF2": {"copies_by_their_bonds": {"C to 3 Ru; H to 1 Ru": 2, "C to 2 Ru": 1, "C to 3 Ru; H to 1 Ru (×2)": 1, "C to 1 Ru": 1}}, "known_errors": ["Against 9 binding energies of H, O and small molecules on Ru, Rh and Ir, derived from measurements, the mean absolute error was 0.33 eV (29% of the mean size) in rev-vdW-DF2, 0.49 (43%) in r²SCAN+rVV10, 0.33 (29%) in optB88-vdW and 0.29 (25%) in RPBE. In rev-vdW-DF2, all of them were too strong. RPBE's error is mostly that of NH₃ and two alkanes, which it binds too weakly or not at all. In rev-vdW-DF2, 7 differences between them of over 0.2 eV (0.61 on average) were 25% off, and 100% had the right sign. So rev-vdW-DF2 missed our pass mark (0.2 eV and 25%, with differences under 50% off and 85% right in sign). Trends between faces are barely tested. No measured case had a halogen, a precursor or a large ligand, or was on Mo or a compound.", "In all 26 whole reactions that were checked against tabulated enthalpies (of metal halides, carbonyls and RuO₄), all four methods put the way from the gaseous precursor to the film too far uphill, by a mean 1.6 to 1.9 eV a molecule (47% to 57% of the mean size). Their spread doesn't show this error, and how it's shared among the steps is unknown.", "That check is of clean faces. Among spectators only two values were checked, water's binding among O on Ru and CO's barrier to burning among O on Rh (with 0.44 of a layer, against the measured 0.5), and the mean absolute error was 0.18 eV (20% of the mean size) in rev-vdW-DF2, 0.33 (37%) in r²SCAN+rVV10, 0.18 (21%) in optB88-vdW and 0.27 (30%) in RPBE. These are too few for a pass.", "A lower arrangement may exist. A fragment that is no step's reactant has seldom had such a start.", "Of 161 random states and tops on covered faces, a search twice as long from another seed found one lower by over 0.1 eV for 29 (18%), by 1.12 eV at most, and only a higher one for 25. It found one for 1 of the 2 that had none.", "In 14 random cases with no spin in the narrower cells, VASP's r²SCAN+rVV10 gave the saddles' heights over their two ends within 0.008 eV of this program's on average (1.0% of their mean size), and 0.04 eV at worst."], "search": "The learned potential PET-MAD relaxed 56 starts, and then 32 changes to the lowest. The starts brought the free molecule down onto the layer or into a hole in it, or took its poses from the clean face, so a lower form may lie behind a barrier. Another learned potential relaxed the lowest again. DFT relaxed 3 of the proposed structures.", "reaction": "RuCl4(g) → RuCl4*", "its_energy_eV": {"covered": {"rev-vdW-DF2": -4.29, "r²SCAN+rVV10": -4.77, "optB88-vdW": -4.26, "RPBE": -1.24, "range": "3.53 eV, 97% of their mean size (0.51 eV without RPBE)", "signs": "agree"}, "clean": {"rev-vdW-DF2": -6.16, "r²SCAN+rVV10": -6.74, "optB88-vdW": -6.04, "RPBE": -3.91}}, "rise_from_the_clean_face_eV": {"rev-vdW-DF2": 1.87, "r²SCAN+rVV10": 1.97, "optB88-vdW": 1.78, "RPBE": 2.67, "range": "0.89 eV, 43% of their mean size (0.19 eV without RPBE)", "signs": "agree"}, "in_rev-vdW-DF2": {"bonded": "Ru to 2 Ru; Cl to 1 Ru (×3)", "bonded_on_the_clean_face": "Ru to 3 Ru; Cl to 1 Ru (×2); Cl to 2 Ru (×2)", "bonds_to_the_slab_Å": {"Ru1–Ru(s)": [2.39, 2.91], "Cl2–Ru(s)": [2.36], "Cl4–Ru(s)": [2.43], "Cl5–Ru(s)": [2.41]}, "own_bonds_Å": {"Ru1–Cl2": 2.33, "Ru1–Cl3": 2.29, "Ru1–Cl4": 2.38, "Ru1–Cl5": 2.36}, "bader_charge_e": -1.14, "bader_charges_e": {"Ru1": 0.71, "Cl2": -0.43, "Cl3": -0.5, "Cl4": -0.47, "Cl5": -0.45}, "work_function_eV": {"the_layer_alone": 3.69, "with_it": 4.57}, "wavenumbers_cm-1": "61 86 93 99 133 140 164 172 214 225 231 262 281 290 344", "to_the_nearest_spectators_Å": ["Cl3–H(l) 2.53", "Cl2–H(l) 2.55", "Cl2–H(l) 2.57"], "structure_Å": "Ru1 0.00 0.00 2.21; Cl2 -1.03 2.09 2.30; Cl3 0.67 -1.36 3.93; Cl4 2.08 1.15 2.33; Cl5 -2.18 -0.91 2.37; Ru(s) -0.96 1.60 -0.02; Ru(s) 0.38 -0.82 0.00; Ru(s) 1.76 1.55 -0.05; Ru(s) -2.35 -0.84 -0.03; H(l) 2.80 -2.71 3.87; H(l) 0.09 4.05 3.48; H(l) -2.62 4.04 1.81"}, "notes": ["Each method takes the free molecule at its own lowest spin, with 0 unpaired electrons in rev-vdW-DF2, but 4 in r²SCAN+rVV10. On the surface they all began from rev-vdW-DF2's spin, so one that favours another may bind it too weakly, by up to several tenths of an eV."], "doubts": ["Some of these results are doubtful; see the notes after them."], "notes_on_the_results": {"doubts": ["On PET-MAD 47 of 112 starts of RuCl4* on the clean face broke up, so it may split as it lands. Its state is only the lowest that stayed whole."]}, "run_times": ["a search for a fragment's layers with the learned potential PET-MAD (141 atoms): 2,943 s on 16 vCPUs (AMD EPYC).", "anneals by molecular dynamics, and relaxations with a learned potential, and not DFT (99 atoms): 108 s on one shared H100.", "relaxations with a learned potential, and not DFT, 2 runs (99 to 104 atoms): 1 to 2 s each on one shared H100.", "rev-vdW-DF2 relaxation of a slab in our DFT code, 8 runs (99 to 104 atoms): 84 to 527 s each on 16 vCPUs (AMD EPYC, Intel Xeon).", "rev-vdW-DF2 single point on a slab in our DFT code, with a search for lower electronic states, 5 runs (99 to 104 atoms): 34 to 560 s each on 16 vCPUs (AMD EPYC, Intel Xeon).", "a search for a fragment's poses with the learned potential PET-MAD (69 atoms): 851 s on 16 vCPUs (AMD EPYC).", "a search for a fragment's poses among spectators with the learned potential PET-MAD (104 atoms): 1,724 s on 16 vCPUs (Intel Xeon).", "r²SCAN+rVV10 single point on a slab in our DFT code, with a search for lower electronic states, 3 runs (99 to 104 atoms): 129 to 312 s each on 16 vCPUs (AMD EPYC, Intel Xeon).", "optB88-vdW single point on a slab in our DFT code, with a search for lower electronic states, 3 runs (99 to 104 atoms): 46 to 135 s each on 16 vCPUs (AMD EPYC, Intel Xeon).", "RPBE single point on a slab in our DFT code, with a search for lower electronic states, 3 runs (99 to 104 atoms): 39 to 205 s each on 16 vCPUs (AMD EPYC, Intel Xeon).", "rev-vdW-DF2 force constants of an adsorbate by finite differences in our DFT code (104 atoms): 991 s on 16 vCPUs (Intel Xeon).", "rev-vdW-DF2 relaxation with a molecule's height held in our DFT code, with the learned potential PET-MAD choosing the steps, 2 runs (104 atoms): 812 to 965 s each on 16 vCPUs (Intel Xeon).", "rev-vdW-DF2 single point on a slab in our DFT code, with a search for lower electronic states (104 atoms): 712 s on 32 vCPUs (Intel Xeon).", "r²SCAN+rVV10 single point on a slab in our DFT code, with a search for lower electronic states (104 atoms): 1,118 s on 32 vCPUs (AMD EPYC).", "optB88-vdW single point on a slab in our DFT code, with a search for lower electronic states (104 atoms): 250 s on 32 vCPUs (AMD EPYC).", "RPBE single point on a slab in our DFT code, with a search for lower electronic states (104 atoms): 184 s on 32 vCPUs (AMD EPYC)."]}